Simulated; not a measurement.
{"formula": "Ba4TiIrO8", "space_group": "Cmmm", "property": "infrared spectrum", "method": {"name": "PBEsol+U (U = 2.5 eV on Ir), from the harmonic vibrations at Γ and the Born charges", "program": "dft", "known_error": "In our tests of r²SCAN on 200 measured infrared and Raman lines of 41 crystals, half of the frequencies were within 1.6% and nine in ten within 7%, soft ones worst, but no intensity was compared with a measurement; none of those tests was on a magnet or was in PBEsol+U."}, "notes": ["By symmetry, the optical modes are 6Ag + 5B1g + 2B2g + 5B3g, seen in Raman spectra alone; 7B1u + 6B2u + 7B3u, seen in infrared spectra alone; and Au, seen in neither.", "Only a few kinds of bond are examined in naming a mode's motion, so it may also stretch others.", "The magnetic order has less symmetry than the atoms, and the modes are averaged over its domains, so any splitting that it causes is left out.", "The lines are at their harmonic, transverse frequencies, and a negative one is imaginary. Stability away from Γ wasn't calculated. Intensities are areas, averaged over directions and for a mole of the formula as it's written. A relative one has the largest as 100, and is null where symmetry forbids the line. Brackets give the direction of the field that is absorbed. Only the main shares of the kinetic energy are given.", "The values leave out spin–orbit coupling.", "The remaining notes are on the crystal's structure and ground state.", "The magnetic orders were compared without spin–orbit coupling, which is strong on Ir, and can change which is lowest.", "r²SCAN can choose the wrong magnetic order, or give one to a crystal that really has none."], "caution": "Some of these results are doubtful; see the notes after them.", "values": {"infrared_active_lines": 20, "strongest_line_cm-1": null, "as_calculated_for_the_unstable_structure": {"strongest_line_cm-1": 356, "its_intensity_km_per_mol": 2459, "total_intensity_km_per_mol": 17084, "highest_polar_longitudinal_frequency_cm-1": 649, "lines": [{"frequency_cm-1": -550, "symmetry": "B2g", "relative_intensity": null, "raman_active": true, "kinetic_energy": "O 100%", "motion": "stretches Ir–O and Ti–O"}, {"frequency_cm-1": 91, "symmetry": "B3u (∥ a)", "relative_intensity": 10, "raman_active": false, "kinetic_energy": "Ba 90%"}, {"frequency_cm-1": 94, "symmetry": "B1g", "relative_intensity": null, "raman_active": true, "kinetic_energy": "Ba 100%"}, {"frequency_cm-1": 96, "symmetry": "B3g", "relative_intensity": null, "raman_active": true, "kinetic_energy": "Ba 99%"}, {"frequency_cm-1": 106, "symmetry": "B2u (∥ b)", "relative_intensity": 2, "raman_active": false, "kinetic_energy": "Ba 95%"}, {"frequency_cm-1": 109, "symmetry": "B3g", "relative_intensity": null, "raman_active": true, "kinetic_energy": "Ba 99%"}, {"frequency_cm-1": 113, "symmetry": "B1u (∥ c)", "relative_intensity": 14, "raman_active": false, "kinetic_energy": "Ba 86%"}, {"frequency_cm-1": 114, "symmetry": "B1g", "relative_intensity": null, "raman_active": true, "kinetic_energy": "Ba 88%"}, {"frequency_cm-1": 126, "symmetry": "Ag", "relative_intensity": null, "raman_active": true, "kinetic_energy": "Ba 100%"}, {"frequency_cm-1": 130, "symmetry": "B1u (∥ c)", "relative_intensity": 16, "raman_active": false, "kinetic_energy": "Ba 46%, Ir 36%"}, {"frequency_cm-1": 131, "symmetry": "B3u (∥ a)", "relative_intensity": 23, "raman_active": false, "kinetic_energy": "Ba 42%, Ir 33%, O 20%"}, {"frequency_cm-1": 144, "symmetry": "B2u (∥ b)", "relative_intensity": 17, "raman_active": false, "kinetic_energy": "Ir 48%, Ba 40%"}, {"frequency_cm-1": 154, "symmetry": "Ag", "relative_intensity": null, "raman_active": true, "kinetic_energy": "Ba 99%"}, {"frequency_cm-1": 172, "symmetry": "B3g", "relative_intensity": null, "raman_active": true, "kinetic_energy": "O 99%"}, {"frequency_cm-1": 191, "symmetry": "B1g", "relative_intensity": null, "raman_active": true, "kinetic_energy": "O 88%"}, {"frequency_cm-1": 192, "symmetry": "B2g", "relative_intensity": null, "raman_active": true, "kinetic_energy": "O 100%"}, {"frequency_cm-1": 200, "symmetry": "B3u (∥ a)", "relative_intensity": 39, "raman_active": false, "kinetic_energy": "O 83%, Ir 16%"}, {"frequency_cm-1": 215, "symmetry": "B1g", "relative_intensity": null, "raman_active": true, "kinetic_energy": "O 100%"}, {"frequency_cm-1": 224, "symmetry": "B3u (∥ a)", "relative_intensity": 31, "raman_active": false, "kinetic_energy": "O 69%, Ti 28%"}, {"frequency_cm-1": 227, "symmetry": "B1u (∥ c)", "relative_intensity": 16, "raman_active": false, "kinetic_energy": "O 80%"}, {"frequency_cm-1": 245, "symmetry": "B2u (∥ b)", "relative_intensity": 11, "raman_active": false, "kinetic_energy": "Ti 42%, O 41%"}, {"frequency_cm-1": 256, "symmetry": "B3g", "relative_intensity": null, "raman_active": true, "kinetic_energy": "O 99%"}, {"frequency_cm-1": 283, "symmetry": "B1u (∥ c)", "relative_intensity": 89, "raman_active": false, "kinetic_energy": "Ti 67%, O 27%"}, {"frequency_cm-1": 311, "symmetry": "B3u (∥ a)", "relative_intensity": 22, "raman_active": false, "kinetic_energy": "Ti 51%, O 33%"}, {"frequency_cm-1": 324, "symmetry": "Au", "relative_intensity": null, "raman_active": false, "kinetic_energy": "O 100%"}, {"frequency_cm-1": 326, "symmetry": "B1u (∥ c)", "relative_intensity": 39, "raman_active": false, "kinetic_energy": "O 90%"}, {"frequency_cm-1": 341, "symmetry": "B1u (∥ c)", "relative_intensity": 10, "raman_active": false, "kinetic_energy": "O 79%, Ir 16%"}, {"frequency_cm-1": 353, "symmetry": "B1g", "relative_intensity": null, "raman_active": true, "kinetic_energy": "O 100%"}, {"frequency_cm-1": 356, "symmetry": "B3u (∥ a)", "relative_intensity": 56, "raman_active": false, "kinetic_energy": "O 86%"}, {"frequency_cm-1": 356, "symmetry": "B2u (∥ b)", "relative_intensity": 100, "raman_active": false, "kinetic_energy": "O 59%, Ti 41%", "motion": "stretches Ti–O"}, {"frequency_cm-1": 360, "symmetry": "B3g", "relative_intensity": null, "raman_active": true, "kinetic_energy": "O 100%"}, {"frequency_cm-1": 394, "symmetry": "Ag", "relative_intensity": null, "raman_active": true, "kinetic_energy": "O 100%"}, {"frequency_cm-1": 421, "symmetry": "B2u (∥ b)", "relative_intensity": 3, "raman_active": false, "kinetic_energy": "O 87%"}, {"frequency_cm-1": 449, "symmetry": "Ag", "relative_intensity": null, "raman_active": true, "kinetic_energy": "O 100%", "motion": "stretches Ti–O"}, {"frequency_cm-1": 472, "symmetry": "B2u (∥ b)", "relative_intensity": 54, "raman_active": false, "kinetic_energy": "O 88%", "motion": "stretches Ir–O"}, {"frequency_cm-1": 517, "symmetry": "B3u (∥ a)", "relative_intensity": 75, "raman_active": false, "kinetic_energy": "O 93%", "motion": "stretches Ir–O"}, {"frequency_cm-1": 530, "symmetry": "B1u (∥ c)", "relative_intensity": 70, "raman_active": false, "kinetic_energy": "O 93%", "motion": "stretches Ir–O"}, {"frequency_cm-1": 549, "symmetry": "Ag", "relative_intensity": null, "raman_active": true, "kinetic_energy": "O 100%", "motion": "stretches Ir–O"}, {"frequency_cm-1": 735, "symmetry": "Ag", "relative_intensity": null, "raman_active": true, "kinetic_energy": "O 100%", "motion": "stretches Ir–O and Ti–O"}]}}, "structure": {"cell": {"a": 5.714, "b": 13.293, "c": 5.664}, "sites": [["Ba", "4i", 0, 0.3566, 0], ["Ba", "4j", 0, 0.1442, 0.5], ["Ti", "2a", 0, 0, 0], ["Ir", "2c", 0.5, 0, 0.5], ["O", "4i", 0, 0.1489, 0], ["O", "4j", 0, 0.3478, 0.5], ["O", "8o", 0.2451, 0, 0.2493]], "relaxed_in": "r²SCAN", "starting_structure": "a calculated one, made by putting other elements into a structure from the Materials Project or the Crystallography Open Database and relaxing it with the learned potential PET-OMat"}, "ground_state": {"method": "r²SCAN", "program": "dft", "energy_above_hull_meV_per_atom": 0, "magnetic_order": "antiferromagnetic"}, "notes_on_the_results": {"notes": ["In r²SCAN the gap is under 0.3 eV, so the crystal was relaxed again in PBEsol+U, with a U of 2.5 eV on Ir. These results are for that crystal, and the structure that is given is the one from which it began. The new cell is 2.4% smaller, and its gap on the k-mesh is 0.38 eV.", "The second strongest line, at 283 cm⁻¹, is 89% as strong as the strongest, so a small error could make them change places. No line or strength counts as a value, since the structure is unstable.", "The Born charges, as means over directions and each element's atoms, are 2.82 for Ba, 6.81 for Ti, 3.53 for Ir and −2.70 for O. A line's dipole needn't follow from the mean Born charges, since their principal values run from 4.77 to 7.85 for Ti and from −5.15 to −1.35 for O.", "An imaginary frequency means that in PBEsol+U the crystal would distort along that vibration. Moving the atoms along the vibration at 550i cm⁻¹ would lower the space group to C2/m.", "The remaining notes are on the crystal's structure and ground state.", "Without a U, the gap in r²SCAN of a compound with moments on an open d shell can be several times too narrow.", "Spin–orbit coupling takes the ground state's largest spin moment from 0.45 to 0.28 μB."]}, "run_times": {"this_property": ["r²SCAN+U single point, 3 runs (28 atoms, spin-polarised): from 15 s (24 k-points) to 35 s (96 k-points) on 16 vCPUs (AMD EPYC), summing to 81 s.", "r²SCAN+U relaxation (28 atoms, 48 k-points, spin-polarised, 4 steps): 30 s on 16 vCPUs (AMD EPYC).", "PBEsol+U single point, 5 runs (28 atoms, 24 k-points, spin-polarised): 23 to 46 s each on 4 vCPUs (AMD EPYC), summing to 2.9 min.", "PBEsol+U single point, 2 runs (28 atoms, 96 k-points, spin-polarised): 23 to 26 s each on 16 vCPUs (AMD EPYC).", "PBEsol+U search for the lowest filling of the orbitals (28 atoms, 9 k-points, spin-polarised, light settings): 1.7 min on 4 vCPUs (AMD EPYC).", "PBEsol+U relaxation (28 atoms, 48 k-points, spin-polarised, 6 steps): 31 s on 16 vCPUs (AMD EPYC).", "PBEsol+U single point with band energies, 2 runs (28 atoms, 96 k-points, spin-polarised): 31 s (bands at 41 k-points) and 46 s (bands at 105 k-points) on 16 vCPUs (AMD EPYC).", "PBEsol+U DFPT Γ-point phonons, permittivity and Born charges with their ground state (28 atoms, 96 k-points, further k-points of its own for the field's response, spin-polarised): 22 min on 16 vCPUs (AMD EPYC).", "Together these used 7.2 vCPU-hours."]}}